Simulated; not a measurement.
{"formula": "Mo3S4", "space_group": "P-1", "property": "band gap", "method": {"name": "HSE06, without phonons or spin–orbit coupling", "program": "dft", "known_error": "In our tests HSE06 left no gap in two magnets that are measured to have one of about 1 eV or more."}, "notes": ["The calculation keeps the crystal's symmetry, so it could miss a gap that needs orbitals or charges to order, or atoms to pair.", "Spin–orbit coupling, which is left out, can open a gap in a partly filled 4d or 5d shell.", "An atomic sphere holds only a third to three quarters of a 4d or 5d ion's spin.", "The remaining notes are on the crystal's structure and ground state.", "The measured crystal that matches it was made under high pressure, and may be only metastable at normal pressure.", "A real form can lie above another if it is made at high pressure or temperature. DFT can also misrank two forms, as r²SCAN puts rutile above anatase, and hcp Co above bcc."], "caution": "The crystal's structure or ground state is in some doubt; see the notes after the results.", "values": {"band_gap_eV": 0.0}, "measured": ["Measured on Mo6S8 (Mo6PbS8 type, R-3): band gap 0 eV (a metal, no gap)."], "structure": {"cell": {"a": 6.394, "b": 6.652, "c": 6.832, "alpha": 104.17, "beta": 117.54, "gamma": 103.95}, "sites": [["Mo", "2i", 0.0156, 0.0137, 0.3075], ["Mo", "2i", 0.2875, 0.5017, 0.0057], ["Mo", "2i", 0.4429, 0.9815, 0.6766], ["S", "2i", 0.0115, 0.7051, 0.4301], ["S", "2i", 0.0579, 0.7689, 0.9769], ["S", "2i", 0.4475, 0.2143, 0.0324], ["S", "2i", 0.4623, 0.2789, 0.5465]], "relaxed_in": "r²SCAN", "starting_structure": "a measured one from the Crystallography Open Database"}, "ground_state": {"method": "r²SCAN", "program": "dft", "energy_above_hull_meV_per_atom": 74, "band_gap_eV": 0.0, "magnetic_order": "antiferromagnetic"}, "notes_on_the_results": {"notes": ["The valence and conduction bands overlap, by at least 0.35 eV.", "The remaining notes are on the crystal's structure and ground state.", "Another structure of this formula, a measured one (COD 1539033) in space group R-3, lies 23 meV per atom below the crystal.", "DFT often gives a metal weak moments that the real one lacks, so this one's may not be real."]}, "run_times": {"this_property": ["HSE06 single point with band energies (28 atoms, 36 k-points, bands at 10 k-points, spin-polarised): 15 min on 32 vCPUs (Intel Xeon).", "PBEsol+U single point, 6 runs (28 atoms, 8 k-points, spin-polarised): 26 to 50 s each on 4 vCPUs (AMD EPYC), summing to 3.6 min.", "PBEsol+U single point (28 atoms, 8 k-points, spin-polarised): 65 s on 16 vCPUs (AMD EPYC).", "PBEsol+U search for the lowest filling of the orbitals (28 atoms, 8 k-points, spin-polarised, light settings): 3.7 min on 4 vCPUs (AMD EPYC).", "HSE06 single point with band energies, with its SCF unconverged, 2 runs (28 atoms, 36 k-points, bands at 10 k-points, spin-polarised): 5.7 to 9.2 min each on 32 vCPUs (Intel Xeon).", "Together these used 17 vCPU-hours."]}}